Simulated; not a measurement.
{"formula": "LaFe2Ge2", "space_group": "I4/mmm", "property": "magnetic moments under pressure", "method": {"name": "r²SCAN, from cells of slightly less and more volume with the shape and atoms relaxed, at 0 K", "program": "dft", "known_error": "In our tests of r²SCAN on three strongly magnetic metals, the net moment's fall with pressure was within 12% of the measured one in two of them, but three times too small in YFe₂, and in 29 crystals whose d ln m/d ln V was 1 or more, another meta-GGA found no magnetic order in half, and typically differed by a factor of two in the rest."}, "notes": ["The remaining notes are on the crystal's structure and ground state.", "r²SCAN puts the magnetic metals Cr, Fe and Co too low in energy beside many of their compounds, so one that has been made can seem unstable, most of all where that element is among its competing phases.", "r²SCAN can give a metal moments that are too large, or that the real one lacks, and can choose the wrong order."], "structure": {"cell": {"a": 4.085, "c": 10.976}, "sites": [["La", "2a", 0, 0, 0], ["Fe", "4d", 0, 0.5, 0.25], ["Ge", "4e", 0, 0, 0.3787]], "relaxed_in": "r²SCAN", "starting_structure": "a calculated one from the Materials Project"}, "values": {"log_moment_slope_with_log_volume": 0.56, "hydrostatic_bulk_modulus_GPa": 100}, "ground_state": {"method": "r²SCAN", "program": "dft", "energy_above_hull_meV_per_atom": 43, "magnetic_order": "ferromagnetic"}, "notes_on_the_results": {"notes": ["With 2% less and more volume (steps of 0.02 in ln V), and the shape and atoms relaxed, in the same magnetic order, the pressure changes by +2.08 and −1.93 GPa, which is a bulk modulus of 100 GPa. Each 1% of volume changes a by 0.32% and c by 0.36%.", "The integral of the spin density's size, which is 1.28 μB per atom, changes by −1.19% when squeezed and by +1.06% when stretched, so d ln m/d ln V is 0.56. The net moment changes by −0.062 and +0.048 μB per formula unit."]}, "run_times": {"this_property": ["r²SCAN relaxation in a fixed cell, 7 runs (5 atoms, 972 k-points, spin-polarised): from 9 s (1 step) to 13 s (3 steps) on 16 vCPUs (AMD EPYC), summing to 76 s."]}}